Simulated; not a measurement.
{"formula": "PdAsO4", "space_group": "Cm", "property": "band gap", "method": {"name": "HSE06, without phonons or spin–orbit coupling", "program": "dft", "known_error": "In our one test on a magnet of a 4d or 5d metal HSE06's gap was about 2 eV wider than the measured one, and in 44 magnetic insulators of 3d metals it missed by 0.7 eV on average."}, "notes": ["Whether the gap is direct is judged in the zone of the magnetic cell, which is twice as large as the crystal's primitive cell and folds its bands.", "The remaining notes are on the crystal's structure and ground state.", "Without a U, r²SCAN can turn an insulating oxide or halide with moments into a metal.", "r²SCAN can give a metal moments that are too large, or that the real one lacks, and can choose the wrong order."], "caution": "Some of these results are doubtful; see the notes after them.", "values": {"band_gap_eV": 1.23, "gap_type": "indirect", "least_direct_gap_eV": 1.37, "sizes_of_the_largest_moments_within_atomic_spheres_μB": {"Pd": 0.55}}, "structure": {"cell": {"a": 8.878, "b": 6.416, "c": 5.896, "beta": 128.17}, "sites": [["Pd", "2a", 0, 0, 0], ["Pd", "2a", 0.4943, 0, 0.2449], ["As", "2a", 0.0525, 0, 0.542], ["As", "2a", 0.5106, 0, 0.7398], ["O", "2a", 0.3038, 0, 0.7757], ["O", "2a", 0.3306, 0, 0.3609], ["O", "2a", 0.6542, 0, 0.1125], ["O", "2a", 0.6892, 0, 0.6889], ["O", "4b", 0.0052, 0.186, 0.7249], ["O", "4b", 0.4981, 0.3169, 0.2683]], "relaxed_in": "r²SCAN", "starting_structure": "a calculated one from the Open Quantum Materials Database"}, "ground_state": {"method": "r²SCAN", "program": "dft", "energy_above_hull_meV_per_atom": 90, "band_gap_eV": 0.0, "magnetic_order": "antiferromagnetic"}, "notes_on_the_results": {"notes": ["HSE06 can hold up moments and open a false gap in a compound of a 4d or 5d metal that is really a metal, as many ruthenates and molybdates are.", "The structure was relaxed as a metal's, since r²SCAN leaves it no gap.", "The remaining notes are on the crystal's structure and ground state.", "The crystal's relaxation began in space group I4_1md with 12 atoms in the primitive cell, and didn't keep that symmetry.", "Against the structure on which the magnetic orders were first compared, the lowest one's relaxation strains the crystal by up to 8.5% and shifts atoms by up to 0.32 Å."]}, "run_times": {"this_property": ["HSE06 single point with band energies, 2 runs (24 atoms, 63 k-points, bands at 8 k-points, spin-polarised): 4.0 to 4.5 min each on 16 vCPUs (Intel Xeon)."]}}